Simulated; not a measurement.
{"formula": "Sc8P4Se3", "space_group": "C2/m", "property": "orbital make-up of the electronic states", "method": {"name": "r²SCAN, with Löwdin's projections of the states", "program": "our DFT code", "known_error": "In our tests on 61 crystals, our DFT code and VASP agreed within 0.05 eV on a centre and 1 point on a share nine times in ten, but another choice of orbitals often changes a share by 10 to 60% of itself, and typically moves a centre by 0.1 eV, or by 0.3 for an early metal's d and 0.7 for a metal's p."}, "notes": ["Our DFT code projects the states on free atoms' orbitals, made orthogonal by Löwdin's method, and our own script averages over energy, so counts and shares are approximate.", "A shell's centre is the mean energy of the middle 80% of its filled states, over all its element's atoms, and its marks are the means around their 10% and 90% points. Its count includes its share of the bonds, so a formally empty shell has one too.", "Energies are from the Fermi level, and states are counted down to −17 eV. A shell may have gaps between its marks, so its centre is a mean and needn't be a level. Weight in a distant band can pull a mark far out, and the centre too.", "Densities of states are of both spins, and are converged to about 5%, except beside narrow peaks and in dips. Those at the Fermi level are averaged over about 0.1 eV, so beside a steep edge they take in its tail.", "The rest of the states lies in shells that aren't named, such as most elements' outer s, or in no orbital, as between the atoms. Most metals' empty p shells aren't projected on, so their neighbours' counts and shares take in part of that weight.", "The d shell of Sc is wide enough to take in part of the neighbours' states, so its weight in the filled states and at the Fermi level can be too high.", "These states are calculated without spin–orbit coupling, which would split Se 4p."], "structure": {"cell": {"a": 10.673, "b": 10.691, "c": 7.542, "beta": 134.84}, "sites": [["Sc", "4g", 0, 0.2424, 0], ["Sc", "4h", 0, 0.2413, 0.5], ["Sc", "4i", 0.2336, 0, 0.4815], ["Sc", "4i", 0.2399, 0, 0.9887], ["P", "2a", 0, 0, 0], ["P", "2c", 0, 0, 0.5], ["P", "4e", 0.25, 0.25, 0], ["Se", "2d", 0, 0.5, 0.5], ["Se", "4f", 0.25, 0.25, 0.5]], "relaxed_in": "r²SCAN", "starting_structure": "a calculated one from the Alexandria database"}, "values": {"filled_shells": {"Sc 3d": {"electrons_per_atom": 1.9, "centre_eV": -2.91, "lower_mark_eV": null, "upper_mark_eV": -0.3}, "P 3p": {"electrons_per_atom": 4.1, "centre_eV": -3.37, "lower_mark_eV": -5.1, "upper_mark_eV": -2.3}, "Se 4p": {"electrons_per_atom": 4.7, "centre_eV": -4.99, "lower_mark_eV": -6.0, "upper_mark_eV": -3.3}}, "states_at_the_fermi_level_per_eV_per_atom": 0.46, "mean_states_per_eV_per_atom_in_ranges_from_the_fermi_level": {"−1.5 to 0 eV": 0.27, "−0.3 to 0 eV": 0.38, "0 to 0.3 eV": 0.43, "0 to 1.5 eV": 0.69}, "shares_at_the_fermi_level_percent": {"Sc 3d": 86, "P 3p": 4, "Se 4p": 3, "the rest": 7}, "states_at_the_fermi_level_per_eV_per_atom_of_its_element": {"Sc 3d": 0.74, "P 3p": 0.066, "Se 4p": 0.066}}, "ground_state": {"method": "r²SCAN", "program": "our DFT code", "energy_above_hull_meV_per_atom": 62, "magnetic_order": "none"}, "notes_on_the_results": {"notes": ["Part of Sc 3d lies far down, among the s bands, which pull its lower mark down to −7.8 eV, so that isn't given as a value.", "Within 1.5 eV of the Fermi level the density of states, per eV and atom and averaged over about 0.1 eV, is highest (1.06) at the upper end of that range. Within 1.5 eV of the Fermi level it is lowest (0.005) at −1.40 eV."]}, "run_times": {"this_property": ["Our DFT code, r²SCAN single point with density of states (15 atoms, 252 k-points, 1,452-point k-mesh for the density of states): 2.6 min on 16 vCPUs (Intel Xeon)."]}}